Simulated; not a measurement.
{"case": "F as an interstitial at the interface of Al₀.₂₅Ga₀.₇₅N on GaN(0001)", "method": "The results below are calculated by density functional theory, and not measured. Each follows the name of its functional. The learned potential PET-MAD relaxed 153 starting structures. From its lowest, the roomiest holes and displacements of the best, r²SCAN in our DFT code (PAW, 500 eV, Gaussian smearing of 0.1 eV) relaxed 26 to 0.02 eV/Å on a shifted 4×4 k-mesh, and gave the listed sites' values on 10×10. The cell keeps the clean superlattice's size. HSE06, also in our DFT code, ran on the whole cell at r²SCAN's structures. Its value is its difference from r²SCAN on 4×4, added to r²SCAN's. Taking that on 3×3 instead moves the energies and shifts that are given by up to 0.01 eV. For 4 of HSE06's sites our DFT code warned that a state with a gap or unpaired electrons might lie lower, which wasn't pursued. Band edges are the bulk crystal's in the same functional, placed in the cell by the potential at its atoms. For the lower density, only each region's lowest site, and any undistorted rival of a distorted one, were relaxed again by r²SCAN in a wider cell, with spin where they had it and values on 5×5. The meshes leave a change of under about 0.03 eV between the densities unresolved. A site has spin only where a moment is given. Nothing has spin–orbit coupling.", "check_against_measurements": "Eight partition energies, of B, P and As between Si or Ge and SiGe and of Be and Zn at junctions on GaAs and InP, were compared with values worked out from measured concentrations, after scaling to the measured alloy where that differed. r²SCAN had the preferred side right in all eight and missed them by 0.05 eV (root mean square), and HSE06 by 0.07 eV, against 0.12 eV for guessing no preference. Arsenic was tested only against Ge, and the values on Si are means over two ordered alloys, of which that with 25% Ge gave P no preference. No measurement tested the segregation energies to the interface itself, the shifts, the offsets, any interstitial, any other dopant or host, or any other sort of junction.", "numerical_checks": "In 13 cases at such junctions, r²SCAN single points in VASP came within 0.02 eV of our DFT code's for one segregation energy each and any shift, and a finer k-mesh moved those by up to 0.02 eV. A longer search found no lower site for that energy. In eight more, with Li, Na, Cu, Br, Tl, Pb, Sc and Cd, r²SCAN in VASP came within 0.03 eV.", "limits": "This is one ordered interface at 0 K, with one dopant atom in each cell. It has no steps, dislocations, vacancies, clusters or second phases, which can dominate a real sample, and nothing tests whether so much of the dopant would dissolve.", "interface": "Calculated figures here are r²SCAN's, unless another method is named. The cell is a coherent (0001) superlattice of 23 Å of GaN and 23 Å of Al₀.₂₅Ga₀.₇₅N, in the wurtzite structure, at r²SCAN's lattice constant of GaN (a = 3.183 Å). The Al₀.₂₅Ga₀.₇₅N is stretched by 0.7% in the plane. The Al₀.₂₅Ga₀.₇₅N is an ordered stand-in for the random alloy, in which every N has one Al and three Ga neighbours. The two interfaces have opposite polarisation charges, and the doped one, in the cell's middle, has the Al₀.₂₅Ga₀.₇₅N on the Ga-polar face. In the clean cell no carriers screen those charges, so an electron's energy changes by −0.09 eV/nm upwards through the GaN and by +0.09 through the Al₀.₂₅Ga₀.₇₅N. These fields depend on the layers' thicknesses, and a dopant's carriers can screen them. The atoms and the period were relaxed in r²SCAN from the ideal lattice's sites. No intermixed or stepped interface was tried, and there are no dislocations.", "definitions": "The segregation energy is that of the cell with F on the lowest site found at the interface, less that with it on the lowest found in one side's interior, both as an interstitial. It is negative where the dopant prefers the interface, which reaches from about 2.6 Å under the boundary to 2.6 Å over it. The boundary is the height at which GaN, below, meets Al₀.₂₅Ga₀.₇₅N. The energies in sites count from that lowest site at the interface. Every cell is neutral and has one dopant, so in an interior too the dopants form a sheet. Its carriers can pass to the other side, 1 to 2 nm away, so that reference isn't a bulk crystal's at a set Fermi level. The shift is the rise that the dopant gives to the bands of Al₀.₂₅Ga₀.₇₅N against those of GaN, from the electrostatic potential at each side's deep atoms, followed along its slope to the boundary. Only one of the cell's two interfaces is doped. An offset is the edge of Al₀.₂₅Ga₀.₇₅N less that of GaN. It wasn't tried in place of N, Ga or Al, where it may lie lower.", "warnings": ["Some of these results are doubtful; see the notes after them."], "dopant_density_in_1e14_per_cm2": 2.85, "segregation_energy_eV": {"from the interior of GaN": {"r2SCAN": -0.15, "HSE06": -0.16}, "from the interior of Al₀.₂₅Ga₀.₇₅N": {"r2SCAN": -0.06, "HSE06": -0.06}}, "band_offset_shift_eV": {"r2SCAN": null, "HSE06": null}, "lowest_site_at_the_interface": {"relaxed_in": "r2SCAN", "place": "the interface", "sort": "as an interstitial", "height_over_the_boundary_A": 2.3, "neighbours": "1 Al at 1.81 Å and 2 Ga at 2.01 Å"}, "partition_energy_eV": {"inside Al₀.₂₅Ga₀.₇₅N less inside GaN": {"r2SCAN": -0.08, "HSE06": -0.1}}, "band_offsets_eV": {"r2SCAN": {"clean": {"valence": -0.21, "conduction": 0.32}}, "HSE06": {"clean": {"valence": -0.21, "conduction": 0.3}}}, "at_a_lower_density_in_r2SCAN": {"dopant_density_in_1e14_per_cm2": 0.95, "segregation_energy_eV": {"from the interior of GaN": -0.15, "from the interior of Al₀.₂₅Ga₀.₇₅N": -0.09}, "band_offset_shift_eV": null, "neighbours_at_the_interface": "1 Al at 1.81 Å and 2 Ga at 2.00 Å"}, "sites": [{"relaxed_in": "r2SCAN", "place": "the interior of GaN", "sort": "as an interstitial", "height_over_the_boundary_A": -13.2, "neighbours": "3 Ga at 1.97 Å", "counts_as_the_interface": false, "energy_eV": {"r2SCAN": 0.15}}, {"relaxed_in": "r2SCAN", "place": "the interior of GaN", "sort": "as an interstitial", "height_over_the_boundary_A": -10.6, "neighbours": "3 Ga at 1.97 Å", "counts_as_the_interface": false, "energy_eV": {"r2SCAN": 0.15, "HSE06": 0.16}}, {"relaxed_in": "r2SCAN", "place": "the interface", "sort": "as an interstitial", "height_over_the_boundary_A": -0.2, "neighbours": "3 Ga at 1.97 Å", "counts_as_the_interface": true, "energy_eV": {"r2SCAN": 0.27}, "band_offset_shift_eV": {"r2SCAN": null}}, {"relaxed_in": "r2SCAN", "place": "the interface", "sort": "as an interstitial", "height_over_the_boundary_A": -0.2, "neighbours": "3 Ga at 1.97 Å", "counts_as_the_interface": true, "energy_eV": {"r2SCAN": 0.12}, "band_offset_shift_eV": {"r2SCAN": null}}, {"relaxed_in": "r2SCAN", "place": "the interface", "sort": "as an interstitial", "height_over_the_boundary_A": 2.3, "neighbours": "1 Al at 1.81 Å and 2 Ga at 2.01 Å", "counts_as_the_interface": true, "energy_eV": {"r2SCAN": 0.0, "HSE06": 0.0}, "band_offset_shift_eV": {"r2SCAN": null, "HSE06": null}}, {"relaxed_in": "r2SCAN", "place": "the interface", "sort": "as an interstitial", "height_over_the_boundary_A": 2.3, "neighbours": "3 Ga at 1.96 to 1.97 Å", "counts_as_the_interface": true, "energy_eV": {"r2SCAN": 0.12, "HSE06": 0.13}, "band_offset_shift_eV": {"r2SCAN": null, "HSE06": null}}, {"relaxed_in": "r2SCAN", "place": "the interior of Al₀.₂₅Ga₀.₇₅N", "sort": "as an interstitial", "height_over_the_boundary_A": 10.0, "neighbours": "3 Ga at 1.97 Å", "counts_as_the_interface": false, "energy_eV": {"r2SCAN": 0.2}}, {"relaxed_in": "r2SCAN", "place": "the interior of Al₀.₂₅Ga₀.₇₅N", "sort": "as an interstitial", "height_over_the_boundary_A": 12.6, "neighbours": "1 Al at 1.81 Å and 2 Ga at 2.01 Å", "counts_as_the_interface": false, "energy_eV": {"r2SCAN": 0.06, "HSE06": 0.06}}], "change_in_an_electrons_potential_energy": {"about": "In r²SCAN, with the dopant on that lowest site: the median over the other atoms in slices of 4 Å, against the deep atoms of GaN.", "height_over_the_boundary_A": [-22, -18, -14, -10, -6, -2, 2, 6, 10, 14, 18, 22], "eV": [-0.01, -0.03, -0.02, 0.01, 0.08, 0.21, 0.54, 0.31, 0.22, 0.14, 0.08, 0.03]}, "why_null": ["For r²SCAN's shift, HSE06's shift, the lower density's shift and a shift in sites: the doped cell has a partly filled band or bent bands, so that the shift depends on where it's read."], "structures": {"about": "Cartesian positions in Å, both relaxed in r²SCAN. The doped one has the lowest site at the interface, and began from PET-MAD's relaxed structure. Atoms count from 1.", "cell": [[6.3656, 0.0, 0.0], [-3.1828, 5.5127, 0.0], [0.0, 0.0, 46.383]], "boundary_z": 23.05, "clean": ["N -0.001 1.840 0.713", "N -1.591 4.593 0.712", "N 3.182 1.838 0.668", "N 1.589 4.593 0.713", "Ga 1.595 0.922 1.338", "Ga 4.768 0.922 1.338", "Ga -0.001 3.675 1.350", "Ga 3.181 3.670 1.338", "N 1.592 0.920 3.293", "N 4.771 0.920 3.293", "N -0.001 3.675 3.301", "N 3.181 3.673 3.293", "Ga -0.001 1.837 3.931", "Ga -1.594 4.595 3.931", "Ga 3.181 1.838 3.934", "Ga 1.591 4.595 3.931", "N -0.001 1.837 5.886", "N -1.593 4.594 5.886", "N 3.181 1.838 5.888", "N 1.591 4.594 5.886", "Ga 1.590 0.919 6.523", "Ga 4.773 0.919 6.524", "Ga -0.001 3.675 6.521", "Ga 3.181 3.676 6.523", "N 1.590 0.919 8.478", "N 4.773 0.919 8.478", "N -0.002 3.675 8.477", "N 3.181 3.675 8.478", "Ga -0.001 1.838 9.114", "Ga -1.593 4.594 9.114", "Ga 3.181 1.838 9.114", "Ga 1.590 4.594 9.114", "N -0.001 1.838 11.069", "N -1.593 4.594 11.069", "N 3.182 1.838 11.069", "N 1.590 4.594 11.069", "Ga 1.590 0.919 11.705", "Ga 4.773 0.919 11.706", "Ga -0.002 3.675 11.706", "Ga 3.181 3.675 11.705", "N 1.590 0.919 13.660", "N 4.773 0.919 13.660", "N -0.001 3.676 13.660", "N 3.181 3.676 13.660", "Ga -0.001 1.838 14.297", "Ga -1.593 4.594 14.297", "Ga 3.182 1.838 14.297", "Ga 1.590 4.594 14.297", "N -0.001 1.838 16.252", "N -1.592 4.594 16.251", "N 3.181 1.838 16.251", "N 1.590 4.594 16.252", "Ga 1.590 0.919 16.888", "Ga 4.773 0.919 16.888", "Ga -0.001 3.676 16.890", "Ga 3.181 3.676 16.888", "N 1.590 0.919 18.842", "N 4.773 0.919 18.842", "N -0.001 3.676 18.845", "N 3.181 3.676 18.842", "Ga -0.001 1.837 19.480", "Ga -1.594 4.595 19.480", "Ga 3.181 1.838 19.478", "Ga 1.591 4.595 19.480", "N -0.001 1.835 21.436", "N -1.595 4.596 21.436", "N 3.181 1.838 21.430", "N 1.593 4.596 21.436", "Ga 1.592 0.920 22.075", "Ga 4.771 0.920 22.074", "Ga -0.001 3.675 22.064", "Ga 3.182 3.674 22.075", "N 1.621 0.937 24.034", "N 4.742 0.937 24.034", "N -0.001 3.675 24.010", "N 3.182 3.640 24.034", "Ga -0.001 1.838 24.651", "Ga -1.592 4.594 24.651", "Al 3.182 1.838 24.638", "Ga 1.590 4.594 24.651", "N 0.000 1.873 26.607", "N -1.561 4.576 26.607", "N 3.182 1.838 26.532", "N 1.560 4.576 26.607", "Ga 1.597 0.923 27.211", "Ga 4.767 0.923 27.212", "Al 0.000 3.675 27.207", "Ga 3.182 3.668 27.211", "N 1.624 0.938 29.168", "N 4.741 0.938 29.168", "N 0.000 3.675 29.098", "N 3.182 3.637 29.168", "Ga 0.000 1.844 29.773", "Ga -1.586 4.591 29.772", "Al 3.183 1.838 29.773", "Ga 1.586 4.591 29.773", "N 0.000 1.875 31.730", "N -1.559 4.575 31.729", "N 3.183 1.838 31.663", "N 1.559 4.575 31.730", "Ga 1.597 0.922 32.336", "Ga 4.769 0.922 32.336", "Al 0.000 3.675 32.334", "Ga 3.183 3.669 32.336", "N 1.624 0.938 34.292", "N 4.742 0.938 34.292", "N 0.000 3.675 34.224", "N 3.183 3.638 34.292", "Ga 0.000 1.844 34.898", "Ga -1.586 4.591 34.898", "Al 3.183 1.838 34.897", "Ga 1.586 4.591 34.898", "N 0.000 1.876 36.855", "N -1.559 4.575 36.855", "N 3.183 1.838 36.787", "N 1.559 4.575 36.855", "Ga 1.596 0.922 37.460", "Ga 4.769 0.922 37.460", "Al 0.000 3.675 37.459", "Ga 3.182 3.669 37.460", "N 1.623 0.938 39.417", "N 4.742 0.938 39.417", "N 0.000 3.676 39.350", "N 3.182 3.638 39.417", "Ga 0.000 1.844 40.023", "Ga -1.586 4.591 40.023", "Al 3.182 1.838 40.020", "Ga 1.586 4.591 40.023", "N -0.001 1.876 41.980", "N -1.559 4.575 41.980", "N 3.182 1.838 41.909", "N 1.558 4.575 41.980", "Ga 1.597 0.923 42.584", "Ga 4.767 0.923 42.584", "Al -0.001 3.675 42.585", "Ga 3.182 3.668 42.584", "N 1.625 0.939 44.540", "N 4.738 0.939 44.540", "N -0.001 3.675 44.478", "N 3.182 3.635 44.540", "Ga -0.001 1.842 45.144", "Ga -1.589 4.592 45.143", "Al 3.182 1.838 45.152", "Ga 1.587 4.592 45.144"], "doped": ["N 0.000 1.844 0.720", "N -1.589 4.598 0.720", "N 3.183 1.842 0.675", "N 1.590 4.598 0.720", "Ga 1.597 0.926 1.339", "Ga 4.770 0.926 1.339", "Ga 0.000 3.680 1.350", "Ga 3.183 3.674 1.339", "N 1.594 0.922 3.292", "N 4.773 0.922 3.292", "N 0.001 3.678 3.300", "N 3.184 3.675 3.292", "Ga 0.001 1.838 3.925", "Ga -1.591 4.597 3.925", "Ga 3.184 1.840 3.928", "Ga 1.594 4.597 3.925", "N 0.001 1.837 5.877", "N -1.591 4.594 5.877", "N 3.184 1.837 5.879", "N 1.593 4.594 5.877", "Ga 1.592 0.918 6.510", "Ga 4.776 0.918 6.510", "Ga 0.001 3.675 6.508", "Ga 3.184 3.675 6.510", "N 1.593 0.915 8.461", "N 4.776 0.915 8.461", "N 0.001 3.672 8.460", "N 3.184 3.671 8.461", "Ga 0.001 1.834 9.094", "Ga -1.590 4.590 9.094", "Ga 3.184 1.833 9.094", "Ga 1.593 4.590 9.094", "N 0.001 1.831 11.044", "N -1.590 4.587 11.044", "N 3.184 1.830 11.044", "N 1.592 4.587 11.044", "Ga 1.592 0.912 11.679", "Ga 4.775 0.912 11.679", "Ga 0.001 3.668 11.679", "Ga 3.183 3.668 11.678", "N 1.591 0.908 13.628", "N 4.775 0.908 13.628", "N 0.000 3.664 13.628", "N 3.183 3.664 13.627", "Ga 0.000 1.827 14.266", "Ga -1.591 4.583 14.263", "Ga 3.183 1.827 14.263", "Ga 1.592 4.583 14.263", "N -0.001 1.824 16.215", "N -1.593 4.579 16.210", "N 3.182 1.824 16.211", "N 1.592 4.579 16.210", "Ga 1.593 0.903 16.849", "Ga 4.772 0.903 16.850", "Ga -0.001 3.664 16.851", "Ga 3.182 3.661 16.851", "N 1.593 0.898 18.794", "N 4.770 0.898 18.794", "N -0.001 3.665 18.796", "N 3.182 3.656 18.797", "Ga -0.001 1.822 19.417", "Ga -1.597 4.574 19.449", "Ga 3.182 1.820 19.444", "Ga 1.595 4.574 19.449", "N -0.001 1.826 21.342", "N -1.604 4.571 21.396", "N 3.181 1.815 21.384", "N 1.601 4.571 21.396", "Ga 1.574 0.908 22.029", "Ga 4.789 0.908 22.028", "Ga -0.002 3.649 22.027", "Ga 3.181 3.640 22.085", "N 1.542 0.949 23.939", "N 4.819 0.949 23.937", "N -0.003 3.623 23.942", "N 3.180 3.577 24.040", "Ga -0.003 1.834 24.632", "Ga -1.606 4.577 24.671", "Al 3.180 1.735 24.691", "Ga 1.599 4.578 24.671", "N -0.005 1.884 26.613", "N -1.624 4.557 26.699", "N 3.178 1.941 26.656", "N 1.614 4.557 26.699", "Ga 1.598 0.938 27.253", "Ga 4.758 0.937 27.254", "Al -0.005 3.694 27.243", "Ga 3.178 3.700 27.347", "N 1.616 0.953 29.225", "N 4.738 0.953 29.226", "N -0.006 3.687 29.152", "N 3.177 3.659 29.297", "Ga -0.006 1.857 29.824", "Ga -1.585 4.609 29.833", "Al 3.177 1.849 29.831", "Ga 1.573 4.609 29.834", "N -0.006 1.888 31.786", "N -1.560 4.590 31.794", "N 3.177 1.844 31.725", "N 1.549 4.590 31.794", "Ga 1.590 0.934 32.387", "Ga 4.764 0.934 32.387", "Al -0.005 3.687 32.388", "Ga 3.177 3.681 32.377", "N 1.618 0.949 34.345", "N 4.738 0.949 34.345", "N -0.005 3.685 34.279", "N 3.178 3.648 34.339", "Ga -0.005 1.854 34.941", "Ga -1.592 4.601 34.938", "Al 3.178 1.849 34.938", "Ga 1.582 4.601 34.938", "N -0.004 1.885 36.898", "N -1.563 4.585 36.896", "N 3.179 1.848 36.829", "N 1.555 4.585 36.896", "Ga 1.593 0.931 37.493", "Ga 4.765 0.931 37.493", "Al -0.004 3.685 37.492", "Ga 3.179 3.679 37.493", "N 1.621 0.946 39.450", "N 4.739 0.946 39.450", "N -0.003 3.684 39.383", "N 3.180 3.647 39.450", "Ga -0.002 1.852 40.047", "Ga -1.589 4.600 40.048", "Al 3.180 1.846 40.045", "Ga 1.584 4.600 40.048", "N -0.001 1.883 42.004", "N -1.560 4.583 42.004", "N 3.181 1.845 41.934", "N 1.557 4.583 42.004", "Ga 1.596 0.930 42.601", "Ga 4.767 0.930 42.601", "Al -0.001 3.683 42.602", "Ga 3.182 3.676 42.601", "N 1.626 0.945 44.556", "N 4.739 0.945 44.556", "N 0.000 3.682 44.493", "N 3.183 3.642 44.556", "Ga 0.000 1.848 45.152", "Ga -1.588 4.598 45.152", "Al 3.183 1.844 45.161", "Ga 1.588 4.598 45.152", "F -0.003 5.575 25.369"]}, "notes_on_the_results": {"warnings": ["The cell's built-in field acts on any carriers that the dopant frees, so its values depend on the layers' thickness."]}, "run_times": ["r²SCAN relaxation in our DFT code, 27 runs (144 to 145 atoms): 77 to 596 s each on 16 vCPUs (AMD EPYC, Intel Xeon).", "search of the dopant's sites with the learned potential PET-MAD (144 atoms): 276 s on 16 vCPUs (Intel Xeon).", "r²SCAN single point in our DFT code, 15 runs (144 to 145 atoms): 50 to 311 s each on 16 vCPUs (AMD EPYC).", "r²SCAN single point in our DFT code, 8 runs (145 atoms): 238 to 339 s each on 32 vCPUs (AMD EPYC).", "run in our DFT code that needed a larger machine (144 atoms): 211 s on 16 vCPUs (AMD EPYC).", "HSE06 single point in our DFT code (144 atoms): 93 s on 60 vCPUs (AMD EPYC).", "HSE06 single point in our DFT code, 8 runs (145 atoms): 109 to 231 s each on 32 vCPUs (AMD EPYC).", "HSE06 single point in our DFT code (144 atoms): 199 s on 16 vCPUs (AMD EPYC).", "r²SCAN relaxation in our DFT code, 4 runs (432 to 433 atoms): 251 to 774 s each on 32 vCPUs (AMD EPYC).", "r²SCAN single point in our DFT code, 4 runs (432 to 433 atoms): 569 to 773 s each on 60 vCPUs (AMD EPYC, Intel Xeon).", "r²SCAN band edges of a bulk crystal in our DFT code, 4 runs (4 to 16 atoms): 6 to 23 s each on 16 vCPUs (AMD EPYC).", "HSE06 band edges of a bulk crystal in our DFT code, 2 runs (4 to 16 atoms): 10 to 40 s each on 16 vCPUs (AMD EPYC)."]}